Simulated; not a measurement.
{"formula": "Cs2WCl4F2", "space_group": "C2/m", "property": "orbital make-up of the electronic states", "method": {"name": "r²SCAN+U+rVV10 (U = 3 eV on W), with Löwdin's projections of the states", "program": "our DFT code", "known_error": "In our tests on eleven compounds of Cr to Ni, VASP's U, which acts on other orbitals than our DFT code's, gave the d states 1 to 9 points more of the valence edge, in one made the lowest empty state another band's, and moved the d states' centre up by up to 0.4 eV and the anion's p down by up to 0.6 in the five where those were compared, while another choice of orbitals often changes a share by 10 to 60% of itself."}, "notes": ["Our DFT code projects the states on free atoms' orbitals, made orthogonal by Löwdin's method, and our own script averages over energy, so counts and shares are approximate.", "A shell's centre is the mean energy of the middle 80% of its filled states, over all its element's atoms, and its marks are the means around their 10% and 90% points. Its count includes its share of the bonds, so a formally empty shell has one too.", "What a shell has below the lowest energy that is counted, as in the 2s bands of N, O and F, is left out, so its count can be short.", "Energies are from the valence-band top, and states are counted down to −12 eV, or −17 for Cs 5p. A shell may have gaps between its marks, so its centre is a mean and needn't be a level. Weight in a distant band can pull a mark far out, and the centre too.", "The U lowers the filled states of the shell that it acts on and raises the empty ones, so these figures depend on its size.", "The shares of the highest filled and the lowest empty state are means over any states that are degenerate with them. Those within 0.3 eV can differ, since a flatter band nearby can outweigh that state.", "The rest of the states lies in shells that aren't named, such as most elements' outer s, or in no orbital, as between the atoms. Most metals' empty p shells aren't projected on, so their neighbours' counts and shares take in part of that weight.", "The empty d shell of Cs isn't projected on, so the other atoms' shares take in part of that weight.", "These states are calculated without spin–orbit coupling, which would split Cs 5p and W 5d.", "The remaining notes are on the crystal's structure and ground state.", "The magnetic orders were compared without spin–orbit coupling, which is strong on W, and can change which is lowest.", "r²SCAN+U+rVV10 can choose the wrong magnetic order, or give one to a crystal that really has none."], "caution": "The crystal's structure or ground state is in some doubt; see the notes after the results.", "values": {"filled_shells": {"Cs 5p": {"electrons_per_atom": 6.0, "centre_eV": -7.31, "lower_mark_eV": -7.6, "upper_mark_eV": -6.4}, "W 5d": {"electrons_per_atom": 3.6, "centre_eV": -3.67, "lower_mark_eV": -6.0, "upper_mark_eV": -0.1}, "Cl 3p": {"electrons_per_atom": 5.5, "centre_eV": -2.78, "lower_mark_eV": -4.7, "upper_mark_eV": -1.8}, "F 2p": {"electrons_per_atom": 5.6, "centre_eV": -4.75, "lower_mark_eV": -6.3, "upper_mark_eV": -3.1}}, "shares_within_0.3_eV_of_the_valence_band_top_percent": {"W 5d": 54, "Cl 3p": 24, "F 2p": 19, "the rest": 3}, "shares_within_0.3_eV_of_the_conduction_band_bottom_percent": {"W 5d": 76, "F 2p": 12, "Cl 3p": 8, "the rest": 4}, "shares_of_the_highest_filled_state_percent": {"W 5d": 54, "Cl 3p": 25, "F 2p": 19, "the rest": 2}, "shares_of_the_lowest_empty_state_percent": {"W 5d": 76, "F 2p": 12, "Cl 3p": 8, "the rest": 4}}, "structure": {"cell": {"a": 11.755, "b": 7.087, "c": 5.804, "beta": 100.88}, "sites": [["Cs", "4i", 0.3319, 0, 0.6709], ["W", "2a", 0, 0, 0], ["Cl", "8j", 0.093, 0.2409, 0.8063], ["F", "4i", 0.1325, 0, 0.2568]], "relaxed_in": "r²SCAN+U+rVV10 (U = 3 eV on W)", "starting_structure": "a calculated one from the Alexandria database"}, "ground_state": {"method": "r²SCAN+U+rVV10", "program": "our DFT code", "energy_above_hull_meV_per_atom": 11, "magnetic_order": "antiferromagnetic"}, "notes_on_the_results": {"notes": ["The highest energy at which Cs 5p holds most of the states is −7.05 eV, and the next band begins 0.70 eV above that.", "The remaining notes are on the crystal's structure and ground state.", "The electrons with a U may settle in several states, and this is the lowest that a search found in this cell.", "The gap in r²SCAN+U+rVV10 may be too narrow, but a U on Mo or W can also open a gap in a crystal that is really a metal."]}, "run_times": {"this_property": ["Our DFT code, r²SCAN+U+rVV10 single point with density of states (18 atoms, 48 k-points, 441-point k-mesh for the density of states, spin-polarised): 4.5 min on 16 vCPUs (Intel Xeon)."]}}